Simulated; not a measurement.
{"formula": "Ca4Cu2Au5", "space_group": "P2/m", "property": "Bader charges", "method": {"name": "r²SCAN, with Bader's analysis of the density", "program": "our DFT code", "known_error": "In our tests on over 100 crystals, our DFT code's and VASP's mean charges of an element differed by 0.01 e in the median, and by about 0.3 e at most, in perchlorates, where our DFT code's match a calculation with all the electrons."}, "notes": ["Sites are numbered by element in the order of the structure's list, and are given only where an element's atoms differ by 0.05 e or more.", "A Bader charge is not an oxidation state: in a salt it's usually smaller, and in an alloy it also counts how the atoms share the space.", "Our own script averages the atoms' charges, and gives any maximum of the density on a bond between two like atoms of a non-metal or metalloid to those atoms.", "Electrons between the atoms, as in an electride, count as an atom's unless the density has a maximum there.", "The values leave out spin–orbit coupling."], "values": {"mean_charges_e": {"Ca": 1.43, "Cu": -0.49, "Au": -0.95}, "charges_of_unlike_sites_e": {"Au1": -0.71, "Au2": -1.0, "Au3": -1.01}, "mean_basin_volumes_Å3": {"Ca": 13.7, "Cu": 20.3, "Au": 29.2}}, "structure": {"cell": {"a": 7.206, "b": 4.004, "c": 8.363, "beta": 90.58}, "sites": [["Ca", "2m", 0.2441, 0, 0.6098], ["Ca", "2m", 0.2812, 0, 0.1309], ["Cu", "2n", 0.425, 0.5, 0.3753], ["Au", "1b", 0, 0.5, 0], ["Au", "2n", 0.072, 0.5, 0.3418], ["Au", "2n", 0.366, 0.5, 0.8671]], "relaxed_in": "r²SCAN", "starting_structure": "a calculated one from the Alexandria database"}, "ground_state": {"method": "r²SCAN", "program": "our DFT code", "energy_above_hull_meV_per_atom": 70, "magnetic_order": "none"}, "run_times": {"this_property": ["Our DFT code, r²SCAN single point with Bader charges (11 atoms, 360 k-points): 18 s on 16 vCPUs (AMD EPYC)."]}}